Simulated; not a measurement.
{"formula": "Ba2Zn2As3", "space_group": "C2/m", "property": "orbital make-up of the electronic states", "method": {"name": "r²SCAN+rVV10, with Löwdin's projections of the states", "program": "our DFT code", "known_error": "In our tests on 61 crystals, our DFT code and VASP agreed within 0.05 eV on a centre and 1 point on a share nine times in ten, but another choice of orbitals often changes a share by 10 to 60% of itself, and typically moves a centre by 0.1 eV, or by 0.3 for an early metal's d and 0.7 for a metal's p."}, "notes": ["Our DFT code projects the states on free atoms' orbitals, made orthogonal by Löwdin's method, and our own script averages over energy, so counts and shares are approximate.", "A shell's centre is the mean energy of the middle 80% of its filled states, over all its element's atoms, and its marks are the means around their 10% and 90% points. Its count includes its share of the bonds, so a formally empty shell has one too.", "In our tests against measurement (in arXiv:1505.05245 and arXiv:2007.11150), r²SCAN put the d states of Zn and Cd 1.6 to 3.2 eV too high.", "Energies are from the valence-band top, and states are counted down to −17 eV. A shell may have gaps between its marks, so its centre is a mean and needn't be a level. Weight in a distant band can pull a mark far out, and the centre too.", "The shares of the highest filled and the lowest empty state are means over any states that are degenerate with them. Those within 0.3 eV can differ, since a flatter band nearby can outweigh that state.", "The rest of the states lies in shells that aren't named, such as most elements' outer s, or in no orbital, as between the atoms. Most metals' empty p shells aren't projected on, so their neighbours' counts and shares take in part of that weight.", "The empty d shell of Ba is projected on for the shares, and not for the counts.", "The d shell of Ba is wide enough to take in part of the neighbours' states, so its weight in the filled states can be too high.", "These states are calculated without spin–orbit coupling, which would split Ba 5p."], "caution": "The crystal's structure or ground state is in some doubt; see the notes after the results.", "structure": {"cell": {"a": 16.971, "b": 4.372, "c": 12.284, "beta": 126.45}, "sites": [["Ba", "4i", 0.108, 0, 0.4484], ["Ba", "4i", 0.2336, 0, 0.8371], ["Zn", "4i", 0.0837, 0, 0.1402], ["Zn", "4i", 0.4633, 0, 0.1865], ["As", "4i", 0.1016, 0, 0.9486], ["As", "4i", 0.3586, 0, 0.721], ["As", "4i", 0.4305, 0, 0.3773]], "relaxed_in": "r²SCAN+rVV10", "starting_structure": "a calculated one, made by putting other elements into a structure from the Materials Project or the Crystallography Open Database and relaxing it with the learned potential PET-OMat"}, "values": {"filled_shells": {"Ba 5p": {"electrons_per_atom": 6.0, "centre_eV": -13.64, "lower_mark_eV": -14.1, "upper_mark_eV": -12.6}, "Zn 3d": {"electrons_per_atom": 10.0, "centre_eV": -7.43, "lower_mark_eV": -7.6, "upper_mark_eV": -7.2}, "As 4s": {"electrons_per_atom": 1.8, "centre_eV": -10.63, "lower_mark_eV": -12.5, "upper_mark_eV": -7.1}, "As 4p": {"electrons_per_atom": 4.7, "centre_eV": -2.5, "lower_mark_eV": -5.6, "upper_mark_eV": -1.0}}, "shares_within_0.3_eV_of_the_valence_band_top_percent": {"As 4p": 78, "Ba 5d": 17, "Zn 3d": 1, "the rest": 4}, "shares_within_0.3_eV_of_the_conduction_band_bottom_percent": {"Ba 5d": 40, "As 4p": 33, "As 4s": 7, "Zn 3d": 1, "the rest": 20}, "shares_of_the_highest_filled_state_percent": {"As 4p": 85, "Ba 5d": 11, "Zn 3d": 1, "the rest": 3}, "shares_of_the_lowest_empty_state_percent": {"Ba 5d": 47, "As 4p": 24, "As 4s": 5, "Zn 3d": 1, "the rest": 23}}, "ground_state": {"method": "r²SCAN+rVV10", "program": "our DFT code", "energy_above_hull_meV_per_atom": 22, "magnetic_order": "none"}, "notes_on_the_results": {"notes": ["The highest energy at which Ba 5p holds most of the states is −13.35 eV, and the next band begins 1.25 eV above that.", "The remaining notes are on the crystal's structure and ground state.", "In r²SCAN+rVV10, a gap as narrow as this crystal's is often half the real one, or less."]}, "run_times": {"this_property": ["Our DFT code, r²SCAN+rVV10 single point with density of states, 2 runs (14 atoms, 7×7×7 k-mesh, 14×14×14 k-mesh for the density of states): 2.8 to 3.4 min each on 16 vCPUs (AMD EPYC).", "Of these, the runs added for the analysis of the shells (methods run: r²SCAN+rVV10) used 45 vCPU-minutes.", "Of these, the runs added for the analysis of the band edges (methods run: r²SCAN+rVV10) used 54 vCPU-minutes.", "A calculation may also rest on runs that weren't added for it."]}}